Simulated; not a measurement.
{"series": "BCl2*, on the clean faces of conductors", "what_changes": "the face", "about": "These values are gathered from the members' own records, and the series may have further members that aren't given here. A pair of members is compared in the methods that have both. The methods disagree on it if two put it in opposite orders, each by more than any stated margin, and it's otherwise too close to tell if one is within that margin. Signs are counted likewise. A percentage is null where the mean size is within the margin. Agreement between methods doesn't show that they're right.", "quantities": [{"quantity": "the energy of 2 HCl(g) + BH3(g) → BCl2* + 2.5 H2(g), in eV", "methods_and_checks": ["Plane-wave PAW DFT. rev-vdW-DF2 made the structures and vibrations, from starts that learned potentials proposed, and r²SCAN+rVV10, optB88-vdW and RPBE are single points on those structures. optB88-vdW is close kin to rev-vdW-DF2, so their agreement shows little, and RPBE has no dispersion, so it binds large fragments too weakly. A star marks what is adsorbed. Each fragment is alone in its cell on a clean face, where a film that grows is crowded and rough. Energies are electronic, with no zero-point energy unless they say so. Against 9 binding energies of H, O and small molecules on Ru, Rh and Ir, derived from measurements, the mean absolute error was 0.33 eV (29% of the mean size) in rev-vdW-DF2, 0.49 (43%) in r²SCAN+rVV10, 0.33 (29%) in optB88-vdW and 0.29 (25%) in RPBE. In rev-vdW-DF2, all of them were too strong. RPBE's error is mostly that of NH₃ and two alkanes, which it binds too weakly or not at all. In rev-vdW-DF2, 7 differences between them of over 0.2 eV (0.61 on average) were 25% off, and 100% had the right sign. So rev-vdW-DF2 missed our pass mark (0.2 eV and 25%, with differences under 50% off and 85% right in sign). Trends between faces are barely tested. No measured case had a halogen, a precursor or a large ligand, or was on Mo or a compound."], "members": [{"member": "Co(0001)", "rev-vdW-DF2": -2.75, "r²SCAN+rVV10": -2.78, "optB88-vdW": -2.68, "RPBE": -1.62}, {"member": "Cu(111)", "rev-vdW-DF2": -1.98, "r²SCAN+rVV10": -2.18, "optB88-vdW": -1.97, "RPBE": -1.07}, {"member": "Ir(111)", "rev-vdW-DF2": -3.26, "r²SCAN+rVV10": -3.49, "optB88-vdW": -3.18, "RPBE": -2.19}, {"member": "Mo(110)", "note": "In DFT 2 of its 5 starts didn't stay whole, and the lowest of those became BCl* + Cl*, so this minimum may be a high and short-lived one, whose energy is no guide to how strongly the face binds it.", "rev-vdW-DF2": -3.41, "r²SCAN+rVV10": -3.57, "optB88-vdW": -3.32, "RPBE": -2.33}, {"member": "Mo(111)", "rev-vdW-DF2": -3.33, "r²SCAN+rVV10": -3.5, "optB88-vdW": -3.32, "RPBE": -2.43}, {"member": "Ni(111)", "rev-vdW-DF2": -2.88, "r²SCAN+rVV10": -3.05, "optB88-vdW": -2.85, "RPBE": -1.81}, {"member": "Rh(100)", "note": "In DFT 1 of its 5 starts didn't stay whole, and the lowest of those became BCl* + Cl*, so this minimum may be a high and short-lived one, whose energy is no guide to how strongly the face binds it.", "rev-vdW-DF2": -3.49, "r²SCAN+rVV10": -3.77, "optB88-vdW": -3.43, "RPBE": -2.41}, {"member": "Rh(111)", "rev-vdW-DF2": -3.27, "r²SCAN+rVV10": -3.53, "optB88-vdW": -3.21, "RPBE": -2.15}, {"member": "Rh(211)", "note": "In DFT 1 of its 5 starts didn't stay whole, and the lowest of those became BCl* + Cl*, so this minimum may be a high and short-lived one, whose energy is no guide to how strongly the face binds it.", "rev-vdW-DF2": -3.54, "r²SCAN+rVV10": -3.84, "optB88-vdW": -3.44, "RPBE": -2.25}, {"member": "Ru(0001)", "note": "In DFT 1 of its 3 starts didn't stay whole, and the lowest of those became BCl* + Cl*, so this minimum may be a high and short-lived one, whose energy is no guide to how strongly the face binds it.", "rev-vdW-DF2": -3.28, "r²SCAN+rVV10": -3.55, "optB88-vdW": -3.16, "RPBE": -2.14}, {"member": "W(110)", "note": "In DFT 1 of its 5 starts didn't stay whole, and the lowest of those became BCl* + Cl*, so this minimum may be a high and short-lived one, whose energy is no guide to how strongly the face binds it.", "rev-vdW-DF2": -3.43, "r²SCAN+rVV10": -3.67, "optB88-vdW": -3.31, "RPBE": -2.36}], "agreement": {"margin": 0.05, "all methods but RPBE": {"on_each_member's_sign": {"agree": 11, "disagree": 0}, "on_each_pair's_order": {"agree": 43, "disagree": 0, "too_close_to_tell": 12}}, "all methods": {"on_each_member's_sign": {"agree": 11, "disagree": 0}, "on_each_pair's_order": {"agree": 38, "disagree": 6, "too_close_to_tell": 11}}, "r²SCAN+rVV10 against rev-vdW-DF2": {"on_each_member's_sign": {"agree": 11, "disagree": 0}, "on_each_pair's_order": {"agree": 45, "disagree": 0, "too_close_to_tell": 10}, "mean_difference": -0.21, "mean_absolute_difference_as_percent_of_the_mean_size": 6.7, "mean_absolute_difference_in_changes_between_members_as_percent_of_their_mean_size": 18.4}, "optB88-vdW against rev-vdW-DF2": {"on_each_member's_sign": {"agree": 11, "disagree": 0}, "on_each_pair's_order": {"agree": 47, "disagree": 0, "too_close_to_tell": 8}, "mean_difference": 0.0682, "mean_absolute_difference_as_percent_of_the_mean_size": 2.2, "mean_absolute_difference_in_changes_between_members_as_percent_of_their_mean_size": 10.0}, "RPBE against rev-vdW-DF2": {"on_each_member's_sign": {"agree": 11, "disagree": 0}, "on_each_pair's_order": {"agree": 42, "disagree": 5, "too_close_to_tell": 8}, "mean_difference": 1.08, "mean_absolute_difference_as_percent_of_the_mean_size": 34.3, "mean_absolute_difference_in_changes_between_members_as_percent_of_their_mean_size": 24.7}}}]}